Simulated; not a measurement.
{"formula": "Fr2LiGa3F12", "space_group": "R-3m", "property": "electric field gradients and quadrupole couplings", "method": {"name": "r²SCAN", "program": "dft", "known_error": "In our tests on 74 crystals, 83 quadrupole couplings of various elements lay typically 10% from the measured ones, and within 25% four times in five, though small ones can be far off."}, "notes": ["The gradients are for atoms at rest. Vzz is the tensor's principal value of largest size. A coupling is the size of eQVzz/h, for the isotope's tabulated quadrupole moment Q (Stone, IAEA, INDC(NDS)-0833, 2021). A site's number counts its element's sites in the structure's order.", "We haven't compared a gradient at Fr with measurement, so the known error doesn't cover it.", "The values leave out spin–orbit coupling.", "The remaining notes are on the crystal's structure and ground state.", "Nearly all the compounds of Fr from which the hull is built are copies of like elements' compounds, so a missing competing phase is likelier than usual.", "The gap of a halide in r²SCAN is typically 25 to 35% too narrow, by our tests."], "values": {"sites": {"Fr": {"Vzz_1e21_V_per_m2": 2.95, "asymmetry": 0.0}, "Li": {"Vzz_1e21_V_per_m2": -0.017, "asymmetry": 0.0, "isotope": "7Li", "quadrupole_coupling_size_MHz": 0.017, "highest_NQR_line_MHz": 0.008}, "Ga": {"Vzz_1e21_V_per_m2": -9.32, "asymmetry": 0.0, "Vzz_axis": "towards a neighbouring F", "isotope": "69Ga", "quadrupole_coupling_size_MHz": 38.5, "highest_NQR_line_MHz": 19.3}, "F1": {"Vzz_1e21_V_per_m2": 11.3, "asymmetry": 0.33}, "F2": {"Vzz_1e21_V_per_m2": 10.8, "asymmetry": 0.06}}}, "structure": {"cell": {"a": 7.274, "c": 17.676}, "sites": [["Fr", "6c", 0, 0, 0.371], ["Li", "3a", 0, 0, 0], ["Ga", "9d", 0.5, 0, 0.5], ["F", "18h", 0.1273, 0.8727, 0.1868], ["F", "18h", 0.1332, 0.8668, 0.9337]], "relaxed_in": "r²SCAN", "starting_structure": "a guess, made by putting other elements into another crystal's structure, with its cell estimated from like compounds, by learned potentials and a fit to DFT's volumes"}, "ground_state": {"method": "r²SCAN", "program": "dft", "energy_above_hull_meV_per_atom": 0, "magnetic_order": "none"}, "notes_on_the_results": {"notes": ["Among the atoms of Ga, Vzz lies along 3 different directions.", "By Löwdin's projections, Ga's p orbital along the axis of Vzz holds 0.38 electrons, and the two across it 0.37 each on average. These counts move charge from anions to cations, so they compare only between sites with like neighbours, and to about 0.03 electron. In our tests an imbalance of under 0.2 electron followed the gradient poorly."]}, "run_times": {"this_property": ["r²SCAN single point with electric field gradients (18 atoms, 5×5×5 k-mesh): 35 s on 4 vCPUs (Intel Xeon).", "r²SCAN single point (18 atoms, 5×5×5 k-mesh): 58 s on 4 vCPUs (Intel Xeon).", "Together these used 6.2 vCPU-minutes."]}}